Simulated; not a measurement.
{"formula": "Sr9Ni7O21", "space_group": "R-3c", "property": "electric field gradients and quadrupole couplings", "method": {"name": "r²SCAN+U (U = 2.4 eV on Ni)", "program": "our DFT code", "known_error": "In our tests on 74 crystals, none a known magnet or with a U, 83 quadrupole couplings lay typically 10% from the measured ones, but small ones can be far off, and in four salts with nearly degenerate d orbitals Fe's Mössbauer splittings were mostly 1.6 to 3 times too large."}, "notes": ["The gradients are for atoms at rest. Vzz is the tensor's principal value of largest size. A coupling is the size of eQVzz/h, for the isotope's tabulated quadrupole moment Q (Stone, IAEA, INDC(NDS)-0833, 2021). A site's number counts its element's sites in the structure's order.", "The gradient at Ni1, Ni2, Ni3 and Ni4 is less sure than the known error says. In our repeats of gradients over 0.3 × 10²¹ V/m² that passed our other checks, our DFT code's and VASP's sizes differed by over a quarter at 17 of 48 sites of Ni and 12 of 44 of Ir, against 4% of all others.", "The gradients are those of the magnetic state, whose order, uneven filling of the orbitals or slight distortion can give a site a gradient or an asymmetry that the structure's symmetry forbids. Where it makes a site's atoms differ, the largest is given. An NQR line leaves out the hyperfine field of that order, which would split it.", "The remaining notes are on the crystal's structure and ground state.", "In our tests on oxides of divalent Mn or Ni, the gap in r²SCAN with a U was mostly too narrow, by up to 1.8 eV.", "r²SCAN+U can choose the wrong magnetic order, or give one to a crystal that really has none."], "caution": "The crystal's structure or ground state is in some doubt; see the notes after the results.", "values": {"sites": {"Sr1": {"Vzz_1e21_V_per_m2": -6.71, "asymmetry": 0.43, "isotope": "87Sr", "quadrupole_coupling_size_MHz": 49.5, "highest_NQR_line_MHz": 8.12}, "Sr2": {"Vzz_1e21_V_per_m2": 4.94, "asymmetry": 0.48, "isotope": "87Sr", "quadrupole_coupling_size_MHz": 36.4, "highest_NQR_line_MHz": 5.95}, "Ni1": {"Vzz_1e21_V_per_m2": 0.8, "asymmetry": 0.0, "isotope": "61Ni", "quadrupole_coupling_size_MHz": 3.14, "highest_NQR_line_MHz": 1.57}, "Ni2": {"Vzz_1e21_V_per_m2": 0.6, "asymmetry": 0.0, "isotope": "61Ni", "quadrupole_coupling_size_MHz": 2.35, "highest_NQR_line_MHz": 1.18}, "Ni3": {"Vzz_1e21_V_per_m2": 6.91, "asymmetry": 0.0, "isotope": "61Ni", "quadrupole_coupling_size_MHz": 27.1, "highest_NQR_line_MHz": 13.5}, "Ni4": {"Vzz_1e21_V_per_m2": 1.0, "asymmetry": 0.0, "isotope": "61Ni", "quadrupole_coupling_size_MHz": 3.91, "highest_NQR_line_MHz": 1.95}, "O1": {"Vzz_1e21_V_per_m2": -11.4, "asymmetry": 0.06, "Vzz_axis": "at right angles to c", "isotope": "17O", "quadrupole_coupling_size_MHz": 7.08, "highest_NQR_line_MHz": 2.12}, "O2": {"Vzz_1e21_V_per_m2": 12.3, "asymmetry": 0.47, "Vzz_axis": "towards a neighbouring Ni", "isotope": "17O", "quadrupole_coupling_size_MHz": 7.61, "highest_NQR_line_MHz": 2.2}, "O3": {"Vzz_1e21_V_per_m2": 11.0, "asymmetry": 0.47, "Vzz_axis": "towards a neighbouring Ni", "isotope": "17O", "quadrupole_coupling_size_MHz": 6.81, "highest_NQR_line_MHz": 1.97}, "O4": {"Vzz_1e21_V_per_m2": -11.4, "asymmetry": 0.39, "Vzz_axis": "at right angles to c", "isotope": "17O", "quadrupole_coupling_size_MHz": 7.04, "highest_NQR_line_MHz": 2.05}}}, "structure": {"cell": {"a": 9.486, "c": 35.733}, "sites": [["Sr", "18e", 0.3255, 0, 0.25], ["Sr", "36f", 0.0033, 0.3582, 0.3618], ["Ni", "6b", 0, 0, 0], ["Ni", "12c", 0, 0, 0.0683], ["Ni", "12c", 0, 0, 0.1407], ["Ni", "12c", 0, 0, 0.2152], ["O", "18e", 0.8504, 0, 0.25], ["O", "36f", 0.0251, 0.1655, 0.4015], ["O", "36f", 0.0007, 0.1599, 0.3152], ["O", "36f", 0.0191, 0.162, 0.5326]], "relaxed_in": "r²SCAN+U (U = 2.4 eV on Ni)", "starting_structure": "a calculated one from the Materials Project"}, "ground_state": {"method": "r²SCAN+U", "program": "our DFT code", "energy_above_hull_meV_per_atom": 3, "magnetic_order": "antiferromagnetic", "kind_of_order_is_decided_in_this_method": false}, "notes_on_the_results": {"notes": ["By Löwdin's projections, O1's p orbital along the axis of Vzz holds 1.82 electrons, and the two across it 1.55 each on average; O2's p orbital along the axis of Vzz holds 1.44 electrons, and the two across it 1.77 each on average; O4's p orbital along the axis of Vzz holds 1.82 electrons, and the two across it 1.56 each on average. These counts move charge from anions to cations, so they compare only between sites with like neighbours, and to about 0.03 electron. In our tests such counts followed large changes of a gradient, but not always those of about 10%.", "The remaining notes are on the crystal's structure and ground state.", "The magnetic order is undecided, since the lowest states are too close to rank with confidence."]}, "run_times": {"this_property": ["Our DFT code, r²SCAN+U single point with electric field gradients (74 atoms, 50 k-points, spin-polarised): 3.9 min on 16 vCPUs (AMD EPYC).", "Our DFT code, r²SCAN+U single point (74 atoms, 50 k-points, spin-polarised): 4.1 min on 16 vCPUs (AMD EPYC).", "Together these used 2.1 vCPU-hours."]}}